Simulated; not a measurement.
{"formula": "NpIr5P2", "space_group": "Immm", "property": "Mössbauer parameters", "of": {"nucleus": "237Np"}, "method": {"name": "r²SCAN", "program": "dft", "known_error": "In our tests its isomer shifts missed 6 measured ones by 6 mm/s on average, of a range of 92."}, "notes": ["The parameters are for atoms at rest. They are calculated with harder PAW data than usual. Velocities are for the γ ray of 59.54 keV. The coupling is eQVzz, for the ground level's tabulated quadrupole moment Q of +3886 mb (Stone, IAEA, INDC(NDS)-0833, 2021).", "The isomer shift is against NpAl₂, from the density at the nucleus by a straight line that is fitted to the measured shifts of 6 sites. So few sites, of which only one is in a metal, make the known error itself unsure. The one of Np(VI) was missed by 16 mm/s when it was left out of the fit. We haven't compared this nucleus's calculated couplings with measured ones.", "Spin–orbit coupling is left out, which can move the gradients at and beside Np and Ir. In our tests it moved some heavy elements' by next to nothing, and Bi's in Bi₂Se₃ by over half.", "The gradients are those of the magnetic state, whose order, uneven filling of the orbitals or slight distortion can give a site a gradient or an asymmetry that the structure's symmetry forbids.", "The remaining notes are on the crystal's structure and ground state.", "A partly filled 5f shell has several states in r²SCAN, and a calculation can end in one that is up to 0.1 eV per atom above the lowest, with another gap and another ranking of the magnetic orders. In our tests, r²SCAN's volumes for metals with moments on uranium, plutonium or americium ran from 6% too small to 15% too large.", "The ground state's moments on neptunium are the spins alone, without the orbital moments that spin–orbit coupling brings. The real moments on neptunium, and their order, may be quite different, and in many such metals they vanish.", "DFT can miss strong correlation in the 5f bands of neptunium, so the real states at the Fermi level may be quite different.", "r²SCAN can give a metal moments that are too large, or that the real one lacks, and can choose the wrong order."], "structure": {"cell": {"a": 3.921, "b": 6.801, "c": 9.288}, "sites": [["Np", "2a", 0, 0, 0], ["Ir", "2d", 0.5, 0, 0.5], ["Ir", "8l", 0, 0.2071, 0.3552], ["P", "4j", 0.5, 0, 0.252]], "relaxed_in": "r²SCAN", "starting_structure": "a calculated one from the Alexandria database"}, "values": {"sites": {"Np": {"isomer_shift_mm_per_s": 2, "quadrupole_coupling_mm_per_s": null}}}, "ground_state": {"method": "r²SCAN", "program": "dft", "energy_above_hull_meV_per_atom": 0, "magnetic_order": "antiferromagnetic"}, "notes_on_the_results": {"notes": ["At Np the calculation gives a quadrupole coupling eQVzz of +46.36 mm/s, from Vzz = +23.7 along c and η = 0.18, with Vzz in 10²¹ V/m².", "No quadrupole coupling is given as a value, since the f shell may be partly filled, and this calculation can't be relied on for which of its orbitals are filled.", "No hyperfine field is given, since at Np it usually comes mostly from the 5f electrons' orbital moment, which needs spin–orbit coupling."]}, "run_times": {"this_property": ["r²SCAN single point with electric field gradients, 2 runs (16 atoms, spin-polarised, 800 eV cutoff): 14 min (360 k-points) and 22 min (770 k-points) on 16 vCPUs (Intel Xeon)."]}}